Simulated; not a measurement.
{"step": "SiClI2* → SiI2* + Cl*", "face": "CoSi(100)", "about": "Part of a network of reactions for the thermal atomic layer deposition of CoSi on itself. The slab was cut from the crystal at rev-vdW-DF2's lattice (a = 4.419 Å), and is 7.5 Å thick, with its lowest 50% of atoms held and Co and Si outermost. In rev-vdW-DF2 it had the lowest surface energy, by only 1 to 3%, of 29 endings of 6 low-index faces that aren't polar, each in its smallest cell, at chemical potentials midway between those of the film's equilibria with its two neighbouring solids. In rev-vdW-DF2's tests of this slab with Cl, CO and an adatom, a finer k-mesh than the energies' moved an energy of adsorption by up to 0.008 eV (0.5%), a wider cell (where the site was the same) by 0.005 eV (0.3%), and more held layers by 0.01 eV (0.7%), where the percentages are of those energies' mean size. The clean slab has no moment in rev-vdW-DF2, but r²SCAN+rVV10 has a magnetic state that is 20 meV an atom lower, which isn't used.", "method": "Plane-wave PAW DFT in our DFT code. rev-vdW-DF2 made the structures and vibrations, from starts that learned potentials proposed, and r²SCAN+rVV10, optB88-vdW and RPBE are single points on those structures. optB88-vdW is close kin to rev-vdW-DF2, so their agreement shows little, and RPBE has no dispersion, so it binds large fragments too weakly. A star marks what is adsorbed. Each fragment is alone in its cell on a clean face, where a film that grows is crowded and rough. Energies are electronic, with no zero-point energy unless they say so. The slab is Co48Si48, with its lowest 48 atoms held, in a cell of 1.17 nm² by 22.5 Å, with a dipole correction. Its k-mesh is 2×2 shifted for structures and 3×3 for energies, which are extrapolated from a Gaussian smearing of 0.2 eV. Each energy had a search for lower electronic states. rev-vdW-DF2's also tested for a magnet, and the other methods have spin only where it found one. Wavenumbers are with the slab held still, so by the reduced mass the stretch of a bond to one of its atoms is too low, by up to about half where that atom is much the lighter. Reactants and products are each at their lowest found, and apart, from runs that aren't among those timed here. Atoms count as bonded within 1.22 times the sum of their covalent radii plus 0.1 Å, and hollows of different stacking aren't told apart.", "search": "The learned potential PET-MAD began 18 scans and 40 guesses with the bonds half made, and refined the lowest, which it also tried at 24 other places. Another learned potential climbed from 32 copies of the lowest tops. DFT tried 2 of the lowest paths, and a lower one may exist. Moves between sites and conformers are taken to be faster than the step. One calculator jumped between all these structures, which is the likely cause of any warning on its trajectory's energy.", "known_errors": ["Against 15 barriers of small molecules on Ru, Rh, Ir and NiAl, derived from measurements (three are those of functionals that match molecular beams, one of them RPBE), the mean absolute error was 0.41 eV (46% of the mean size) in rev-vdW-DF2, 0.50 (55%) in r²SCAN+rVV10, 0.35 (39%) in optB88-vdW and 0.16 (18%) in RPBE. On average rev-vdW-DF2 put the 7 from the gas 0.56 eV (77%) too low, the 5 splittings on the surface 0.29 eV (31%) too low and the 3 recombinations 0.28 eV (22%) too high. In rev-vdW-DF2, 29 differences between them of over 0.2 eV (0.87 on average) were 58% off, and 86% had the right sign. So rev-vdW-DF2 missed our pass mark (0.2 eV and 25%, with differences under 50% off and 85% right in sign). RPBE met it. Trends between faces are barely tested. No measured case had a halogen, a precursor or a large ligand, or was on Mo or a silicide.", "A random 162 steps were searched again on PET-MAD alone, about three times as hard and from another seed. In rev-vdW-DF2 its top was over 0.1 eV lower (about 14% of a typical barrier) in 24, and that much higher in 11. Only 10 of the lower ones were converged saddles that lead to the products, and those were at most 0.5 eV lower.", "As a test of the program alone, VASP made r²SCAN+rVV10 single points on the same structures for 1099 steps of smaller fragments without spin. Its barriers differed from our DFT code's by a mean 0.004 eV (0.6% of their mean size), and by at most 0.03."], "outcome": "The top is a saddle that was converged on DFT's forces, with a negative curvature along its mode. DFT relaxations from its two sides gave the structures before and after it. Those could stop at 0.05 eV/Å, so either may be a shelf and no true minimum.", "top_above_the_reactants_eV": {"rev-vdW-DF2": 0.37, "r²SCAN+rVV10": 0.38, "optB88-vdW": 0.48, "RPBE": 0.57, "range": "0.20 eV, 44% of their mean size (0.11 eV without RPBE)"}, "reaction_energy_eV": {"rev-vdW-DF2": -0.19, "r²SCAN+rVV10": -0.29, "optB88-vdW": -0.08, "RPBE": -0.06, "range": "0.23 eV, 148% of their mean size (0.21 eV without RPBE)", "signs": "agree"}, "rates": {"about": "By transition-state theory, at kT/h over the highest in free energy of the top and the two sides, with no tunnelling, diffusion or count of equivalent paths. Where two fragments meet, a constant is per site, and is to be multiplied by both coverages. The adsorbate's atoms vibrate harmonically on a rigid slab, with imaginary modes and those under 50 cm⁻¹ raised to that, which understates the entropy of what is loosely bound.", "°C": [200, 300, 400], "forward": {"rev-vdW-DF2_zero_point_change_to_the_top_eV": -0.01, "rev-vdW-DF2_prefactor_over_the_top_at_300_°C_per_s": "3.1e+12", "log10_rate_constant_per_s": {"rev-vdW-DF2": [8.7, 9.4, 9.8], "r²SCAN+rVV10": [8.6, 9.3, 9.8], "optB88-vdW": [7.5, 8.4, 9.0], "RPBE": [6.6, 7.6, 8.4], "range": [2.1, 1.8, 1.4], "range_without_RPBE": [1.2, 1.0, 0.8]}}, "backward": {"rev-vdW-DF2_zero_point_change_to_the_top_eV": -0.01, "rev-vdW-DF2_prefactor_over_the_top_at_300_°C_per_s": "3.8e+12", "log10_rate_constant_per_s": {"rev-vdW-DF2": [6.6, 7.7, 8.4], "r²SCAN+rVV10": [5.6, 6.8, 7.7], "optB88-vdW": [6.7, 7.7, 8.4], "RPBE": [6.0, 7.2, 8.0], "range": [1.1, 0.9, 0.7], "range_without_RPBE": [1.1, 0.9, 0.7]}}}, "in_rev-vdW-DF2": {"apart": {"SiClI2*": "Si to 1 Co; I to 1 Co (×2)", "Cl*": "Cl to 1 Co and 1 Si", "SiI2*": "I to 1 Co; Si to 2 Co and 2 Si; I to 1 Co and 1 Si"}, "along_the_path": {"before": {"eV_against_the_top_on_the_structures_mesh": -0.13, "parting_Cl1–Si2_Å": 2.24, "bonded": "Cl to 1 Co; Si to 2 Co and 3 Si; I to 1 Co and 1 Si; I to 1 Co"}, "top": {"eV_against_the_top_on_the_structures_mesh": 0.0, "parting_Cl1–Si2_Å": 2.74, "bonded": "Cl to 1 Co; Si to 2 Co and 3 Si; I to 1 Co and 1 Si; I to 1 Co"}, "after": {"eV_against_the_top_on_the_structures_mesh": -0.29, "parting_Cl1–Si2_Å": 3.45, "bonded": "Cl to 1 Co and 1 Si; Si to 2 Co and 3 Si; I to 1 Co and 1 Si; I to 1 Co"}}, "at_the_top": {"bonds_to_the_slab_Å": {"Cl1–Co(s)": [2.29], "Si2–Co(s)": [2.27, 2.28], "Si2–Si(s)": [2.74, 2.82, 2.84], "I3–Co(s)": [2.61], "I3–Si(s)": [3.12], "I4–Co(s)": [2.63]}, "own_bonds_Å": {"Si2–I3": 2.77, "Si2–I4": 2.68}, "bader_charge_e": -0.33, "bader_charges_e": {"Cl1": -0.53, "Si2": 0.68, "I3": -0.23, "I4": -0.25}, "work_function_eV": {"clean": 4.79, "with_it": 4.94}, "d_band_centre_of_the_bonded_atoms_when_clean_eV": -1.12, "largest_move_of_a_slab_atom_Å": 0.23, "wavenumbers_cm-1": "102i 37 38 49 63 70 94 104 198 225 247 320", "structure_Å": "Cl1 0.00 0.00 2.32; Si2 2.54 -0.31 1.35; I3 3.38 2.06 2.49; I4 3.45 -2.52 2.56; Co(s) 0.62 -0.21 0.13; Co(s) 3.06 -0.72 -0.84; Si(s) 1.97 1.51 -0.76; Si(s) 4.72 0.81 -0.04; Si(s) 1.46 -2.38 -0.10; Co(s) 3.59 2.92 0.03; Co(s) 3.62 -3.26 0.04"}}, "run_times": ["a search for a fragment's poses with the learned potential PET-MAD (100 atoms): 547 s on 16 vCPUs (AMD EPYC).", "a search for a step's saddles with the learned potential PET-MAD (100 atoms): 1,492 s on 16 vCPUs (Intel Xeon).", "rev-vdW-DF2 search for a saddle and its ends in our DFT code, with the learned potential PET-MAD choosing the steps (100 atoms): 418 s on 16 vCPUs (AMD EPYC).", "rev-vdW-DF2 relaxation of a slab in our DFT code (96 atoms): 26 s on 16 vCPUs (AMD EPYC).", "rev-vdW-DF2 single point on a slab in our DFT code, with a search for lower electronic states, 3 runs (96 to 100 atoms): 20 to 1,024 s each on 16 vCPUs (AMD EPYC, Intel Xeon).", "r²SCAN+rVV10 single point on a slab in our DFT code, with a search for lower electronic states, 2 runs (96 to 100 atoms): 140 to 147 s each on 16 vCPUs (AMD EPYC).", "optB88-vdW single point on a slab in our DFT code, with a search for lower electronic states, 2 runs (96 to 100 atoms): 38 to 70 s each on 16 vCPUs (AMD EPYC, Intel Xeon).", "RPBE single point on a slab in our DFT code, with a search for lower electronic states, 2 runs (96 to 100 atoms): 33 to 38 s each on 16 vCPUs (AMD EPYC).", "searches for saddles and their ends with a learned potential, and not DFT (100 atoms): 17 s on one shared H100.", "rev-vdW-DF2 force constants of an adsorbate by finite differences in our DFT code (100 atoms): 293 s on 16 vCPUs (AMD EPYC)."]}